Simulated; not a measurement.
{"formula": "TlV3O6(SeO3)2", "space_group": "P6_3", "property": "Bader charges", "method": {"name": "r²SCAN, with Bader's analysis of the density", "program": "our DFT code", "known_error": "In our tests on over 100 crystals, our DFT code's and VASP's mean charges of an element differed by 0.01 e in the median, and by about 0.3 e at most, in perchlorates, where our DFT code's match a calculation with all the electrons."}, "notes": ["Sites are numbered by element in the order of the structure's list, and are given only where an element's atoms differ by 0.05 e or more.", "A Bader charge is not an oxidation state: in a salt it's usually smaller, and in an alloy it also counts how the atoms share the space.", "Our own script averages the atoms' charges, and gives any maximum of the density on a bond between two like atoms of a non-metal or metalloid to those atoms.", "The values leave out spin–orbit coupling.", "The remaining notes are on the crystal's structure and ground state.", "In our tests on thirteen oxides of pentavalent V, the gap in r²SCAN was from 13% narrower than the measured one to 30% wider, and more often wider."], "caution": "The crystal's structure or ground state is in some doubt; see the notes after the results.", "structure": {"cell": {"a": 7.096, "c": 11.607}, "sites": [["Tl", "2b", "1/3", "2/3", -0.0379], ["V", "6c", 0.1233, 0.334, 0.3203], ["Se", "2a", 0, 0, 0.1013], ["Se", "2b", "1/3", "2/3", 0.5438], ["O", "6c", 0.0801, 0.5383, 0.2956], ["O", "6c", 0.1174, 0.8662, 0.1653], ["O", "6c", 0.1224, 0.8699, 0.8529], ["O", "6c", 0.1983, 0.7825, 0.4813]], "relaxed_in": "r²SCAN", "starting_structure": "a measured one from the Crystallography Open Database"}, "values": {"mean_charges_e": {"Tl": 0.89, "V": 2.32, "Se": 2.15, "O": -1.01}, "charges_of_unlike_sites_e": {"Se1": 2.18, "Se2": 2.13, "O1": -0.93, "O2": -1.08, "O3": -0.95, "O4": -1.1}, "mean_basin_volumes_Å3": {"Tl": 31.6, "V": 6.5, "Se": 15.9, "O": 14.2}}, "ground_state": {"method": "r²SCAN", "program": "our DFT code", "energy_above_hull_meV_per_atom": 0, "magnetic_order": "none"}, "notes_on_the_results": {"notes": ["The remaining notes are on the crystal's structure and ground state.", "The crystal's relaxation moved far from the starting structure."]}, "run_times": {"this_property": ["Our DFT code, r²SCAN single point with Bader charges (36 atoms, 108 k-points): 16 s on 16 vCPUs (AMD EPYC)."]}}